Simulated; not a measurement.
{"series": "Core levels of the products of the adsorption of trimethylsilyl compounds, Me3SiX, on hydroxylated wurtzite ZnO(0001), with 5.6 bridging OH per nm²", "what_changes": "the group X", "about": "These values are gathered from the members' own records, and the series may have further members that aren't given here. A pair of members is compared in the methods that have both. The methods disagree on it if two put it in opposite orders, each by more than any stated margin, and it's otherwise too close to tell if one is within that margin. Signs are counted likewise. A percentage is null where the mean size is within the margin. Agreement between methods doesn't show that they're right.", "quantities": [{"quantity": "Si 2p3/2 binding energy from the clean face's vacuum level, in eV", "methods_and_checks": ["Plane-wave PAW DFT in VASP 6.6.1, as the difference of total energies with and without a core hole, corrected on a surface for the hole's periodic images. Each functional takes the same structure, which r²SCAN+rVV10 in our DFT code relaxed, mostly from a learned potential's proposal. Each element's binding energies are tied to one measured line, so the functionals' agreement on their size shows little, and it's their changes between members that test them. The runs have a frozen core, and on our test molecules r²SCAN's 2p shifts of Al, Si, P and S were on average 6 to 7% larger than all-electron PySCF's, by up to 0.6 eV, and some metals' were off by as large a share or more. A small shift whose initial- and final-state parts nearly cancel can be off by a larger one. A member with unlike atoms of an element gives the sort that its note names. Unless the quantity names an element, that atom can be of another element from one member to the next, as the one that binds comes first. Outside metals each face has its own zero, its vacuum level, so a change of binding energy between faces includes that of their potentials, and spectra wouldn't show it as it stands. Members can differ in their site and coverage, and their own records have the known errors."], "members": [{"member": "SiHMe3", "note": "2p3/2 of Si in C3H9Si, bonded to 3 C, and to O of the surface; its own record has a doubt; its sort is unchecked against measurements", "r²SCAN": 103.45, "HSE06": 103.42, "PBEsol": 103.5}, {"member": "SiMe3Cl", "note": "2p3/2 of Si in C3H9Si, bonded to 3 C, and to O of the surface; its own record has a doubt; its sort is unchecked against measurements", "r²SCAN": 103.54, "HSE06": 103.53, "PBEsol": 103.52}], "agreement": {"margin": 0.1, "all methods": {"on_each_member's_sign": {"agree": 2, "disagree": 0}, "on_each_pair's_order": {"agree": 0, "disagree": 0, "too_close_to_tell": 1}}, "HSE06 against r²SCAN": {"on_each_member's_sign": {"agree": 2, "disagree": 0}, "on_each_pair's_order": {"agree": 0, "disagree": 0, "too_close_to_tell": 1}, "mean_difference": -0.02, "mean_absolute_difference_as_percent_of_the_mean_size": 0.0, "mean_absolute_difference_in_changes_between_members_as_percent_of_their_mean_size": null}, "PBEsol against r²SCAN": {"on_each_member's_sign": {"agree": 2, "disagree": 0}, "on_each_pair's_order": {"agree": 0, "disagree": 0, "too_close_to_tell": 1}, "mean_difference": 0.015, "mean_absolute_difference_as_percent_of_the_mean_size": 0.0, "mean_absolute_difference_in_changes_between_members_as_percent_of_their_mean_size": null}}}, {"quantity": "shift of the named atom's line from the free molecule's, in eV", "methods_and_checks": ["Plane-wave PAW DFT in VASP 6.6.1, as the difference of total energies with and without a core hole, corrected on a surface for the hole's periodic images. Each functional takes the same structure, which r²SCAN+rVV10 in our DFT code relaxed, mostly from a learned potential's proposal. Each element's binding energies are tied to one measured line, so the functionals' agreement on their size shows little, and it's their changes between members that test them. The runs have a frozen core, and on our test molecules r²SCAN's 2p shifts of Al, Si, P and S were on average 6 to 7% larger than all-electron PySCF's, by up to 0.6 eV, and some metals' were off by as large a share or more. A small shift whose initial- and final-state parts nearly cancel can be off by a larger one. A member with unlike atoms of an element gives the sort that its note names. Unless the quantity names an element, that atom can be of another element from one member to the next, as the one that binds comes first. Outside metals each face has its own zero, its vacuum level, so a change of binding energy between faces includes that of their potentials, and spectra wouldn't show it as it stands. Members can differ in their site and coverage, and their own records have the known errors."], "members": [{"member": "SiHMe3", "note": "2p3/2 of Si in C3H9Si, bonded to 3 C, and to O of the surface; counted from free SiHMe3's Si bonded to H and 3 C; its own record has a doubt; its sort is unchecked against measurements", "r²SCAN": -2.51, "HSE06": -2.57, "PBEsol": -2.49}, {"member": "SiMe3Cl", "note": "2p3/2 of Si in C3H9Si, bonded to 3 C, and to O of the surface; counted from free SiMe3Cl's Si bonded to 3 C and Cl; its own record has a doubt; its sort is unchecked against measurements", "r²SCAN": -3.38, "HSE06": -3.42, "PBEsol": -3.38}], "agreement": {"margin": 0.1, "all methods": {"on_each_member's_sign": {"agree": 2, "disagree": 0}, "on_each_pair's_order": {"agree": 1, "disagree": 0}}, "HSE06 against r²SCAN": {"on_each_member's_sign": {"agree": 2, "disagree": 0}, "on_each_pair's_order": {"agree": 1, "disagree": 0}, "mean_difference": -0.05, "mean_absolute_difference_as_percent_of_the_mean_size": 1.7, "mean_absolute_difference_in_changes_between_members_as_percent_of_their_mean_size": 2.3}, "PBEsol against r²SCAN": {"on_each_member's_sign": {"agree": 2, "disagree": 0}, "on_each_pair's_order": {"agree": 1, "disagree": 0}, "mean_difference": 0.01, "mean_absolute_difference_as_percent_of_the_mean_size": 0.3, "mean_absolute_difference_in_changes_between_members_as_percent_of_their_mean_size": 2.3}}}, {"quantity": "C 1s binding energy from the clean face's vacuum level, in eV", "methods_and_checks": ["Plane-wave PAW DFT in VASP 6.6.1, as the difference of total energies with and without a core hole, corrected on a surface for the hole's periodic images. Each functional takes the same structure, which r²SCAN+rVV10 in our DFT code relaxed, mostly from a learned potential's proposal. Each element's binding energies are tied to one measured line, so the functionals' agreement on their size shows little, and it's their changes between members that test them. The runs have a frozen core, and on our test molecules r²SCAN's 2p shifts of Al, Si, P and S were on average 6 to 7% larger than all-electron PySCF's, by up to 0.6 eV, and some metals' were off by as large a share or more. A small shift whose initial- and final-state parts nearly cancel can be off by a larger one. A member with unlike atoms of an element gives the sort that its note names. Unless the quantity names an element, that atom can be of another element from one member to the next, as the one that binds comes first. Outside metals each face has its own zero, its vacuum level, so a change of binding energy between faces includes that of their potentials, and spectra wouldn't show it as it stands. Members can differ in their site and coverage, and their own records have the known errors."], "members": [{"member": "SiHMe3", "note": "1s of C in C3H9Si, bonded to 3 H and Si; its own record has a doubt; its sort is unchecked against measurements", "r²SCAN": 287.24, "HSE06": 287.22, "PBEsol": 287.35}, {"member": "SiMe3Cl", "note": "1s of C in C3H9Si, bonded to 3 H and Si; its own record has a doubt; its sort is unchecked against measurements", "r²SCAN": 287.34, "HSE06": 287.36, "PBEsol": 287.36}], "agreement": {"margin": 0.1, "all methods": {"on_each_member's_sign": {"agree": 2, "disagree": 0}, "on_each_pair's_order": {"agree": 0, "disagree": 0, "too_close_to_tell": 1}}, "HSE06 against r²SCAN": {"on_each_member's_sign": {"agree": 2, "disagree": 0}, "on_each_pair's_order": {"agree": 0, "disagree": 0, "too_close_to_tell": 1}, "mean_difference": 0.0, "mean_absolute_difference_as_percent_of_the_mean_size": 0.0, "mean_absolute_difference_in_changes_between_members_as_percent_of_their_mean_size": null}, "PBEsol against r²SCAN": {"on_each_member's_sign": {"agree": 2, "disagree": 0}, "on_each_pair's_order": {"agree": 0, "disagree": 0, "too_close_to_tell": 1}, "mean_difference": 0.065, "mean_absolute_difference_as_percent_of_the_mean_size": 0.0, "mean_absolute_difference_in_changes_between_members_as_percent_of_their_mean_size": null}}}, {"quantity": "shift from the substrate's own line, of a surface atom that the species has changed, in eV", "methods_and_checks": ["Plane-wave PAW DFT in VASP 6.6.1, as the difference of total energies with and without a core hole, corrected on a surface for the hole's periodic images. Each functional takes the same structure, which r²SCAN+rVV10 in our DFT code relaxed, mostly from a learned potential's proposal. Each element's binding energies are tied to one measured line, so the functionals' agreement on their size shows little, and it's their changes between members that test them. The runs have a frozen core, and on our test molecules r²SCAN's 2p shifts of Al, Si, P and S were on average 6 to 7% larger than all-electron PySCF's, by up to 0.6 eV, and some metals' were off by as large a share or more. A small shift whose initial- and final-state parts nearly cancel can be off by a larger one. A member with unlike atoms of an element gives the sort that its note names. Unless the quantity names an element, that atom can be of another element from one member to the next, as the one that binds comes first. Outside metals each face has its own zero, its vacuum level, so a change of binding energy between faces includes that of their potentials, and spectra wouldn't show it as it stands. Members can differ in their site and coverage, and their own records have the known errors."], "members": [{"member": "SiHMe3", "note": "1s of surface O bonded to Zn, and to Si of the species; its own record has a doubt; its sort is unchecked against measurements. Its polar slab has a field that, by a PBEsol test of one ending, lowers the top's lines against the substrate's own by roughly 0.2 eV, which can be most of a shift.", "r²SCAN": -0.01, "HSE06": 0.01, "PBEsol": -0.09}, {"member": "SiMe3Cl", "note": "2p3/2 of surface Zn bonded to 3 O, and to Cl of the species; its own record has a doubt; its sort is unchecked against measurements. Its polar slab has a field that, by a PBEsol test of one ending, lowers the top's lines against the substrate's own by roughly 0.2 eV, which can be most of a shift.", "r²SCAN": 0.37, "HSE06": 0.41, "PBEsol": 0.32}], "agreement": {"margin": 0.1, "all methods": {"on_each_member's_sign": {"agree": 1, "disagree": 0, "too_close_to_tell": 1}, "on_each_pair's_order": {"agree": 1, "disagree": 0}}, "HSE06 against r²SCAN": {"on_each_member's_sign": {"agree": 1, "disagree": 0, "too_close_to_tell": 1}, "on_each_pair's_order": {"agree": 1, "disagree": 0}, "mean_difference": 0.03, "mean_absolute_difference_as_percent_of_the_mean_size": 15.8, "mean_absolute_difference_in_changes_between_members_as_percent_of_their_mean_size": 5.3}, "PBEsol against r²SCAN": {"on_each_member's_sign": {"agree": 1, "disagree": 0, "too_close_to_tell": 1}, "on_each_pair's_order": {"agree": 1, "disagree": 0}, "mean_difference": -0.065, "mean_absolute_difference_as_percent_of_the_mean_size": 34.2, "mean_absolute_difference_in_changes_between_members_as_percent_of_their_mean_size": 7.9}}}]}